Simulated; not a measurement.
{"formula": "RbPb2NpI8", "space_group": "P2/m", "property": "Bader charges", "method": {"name": "r²SCAN+U (U = 1 eV on Np), with Bader's analysis of the density", "program": "our DFT code", "known_error": "In our tests on over 100 crystals, our DFT code's and VASP's mean charges of an element differed by 0.01 e in the median, and by about 0.3 e at most, in perchlorates, where our DFT code's match a calculation with all the electrons."}, "notes": ["Sites are numbered by element in the order of the structure's list, and are given only where an element's atoms differ by 0.05 e or more.", "A Bader charge is not an oxidation state: in a salt it's usually smaller, and in an alloy it also counts how the atoms share the space.", "Our own script averages the atoms' charges, and gives any maximum of the density on a bond between two like atoms of a non-metal or metalloid to those atoms.", "The values leave out spin–orbit coupling.", "The remaining notes are on the crystal's structure and ground state.", "The ground state's moments on neptunium are the spins alone, without the orbital moments that spin–orbit coupling brings. The real moments on neptunium, and their order, may be quite different, or they may vanish.", "With spin–orbit coupling a gap in r²SCAN+U is usually too narrow, so it needn't be nearer the real one than the gap without.", "r²SCAN+U can choose the wrong magnetic order, or give one to a crystal that really has none."], "caution": "The crystal's structure or ground state is in some doubt; see the notes after the results.", "values": {"mean_charges_e": {"Rb": 0.83, "Pb": 1.06, "Np": 1.86, "I": -0.6}, "charges_of_unlike_sites_e": {"I1": -0.55, "I2": -0.61, "I3": -0.63}, "mean_basin_volumes_Å3": {"Rb": 29.4, "Pb": 28.4, "Np": 24.0, "I": 55.2}}, "structure": {"cell": {"a": 7.462, "b": 9.801, "c": 7.838, "beta": 90.87}, "sites": [["Rb", "1a", 0, 0, 0], ["Pb", "2l", 0.5, 0.2482, 0.5], ["Np", "1b", 0, 0.5, 0], ["I", "2m", 0.2643, 0, 0.6252], ["I", "2n", 0.2406, 0.5, 0.6679], ["I", "4o", 0.2577, 0.2793, 0.154]], "relaxed_in": "r²SCAN+U (U = 1 eV on Np)", "starting_structure": "a calculated one from the Alexandria database"}, "ground_state": {"method": "r²SCAN+U", "program": "our DFT code", "energy_above_hull_meV_per_atom": 56, "magnetic_order": "ferromagnetic", "kind_of_order_is_decided_in_this_method": false}, "notes_on_the_results": {"notes": ["The basins leave out 4% of the cell, where the density is under 0.001 electrons per bohr³.", "The remaining notes are on the crystal's structure and ground state.", "The magnetic order is undecided, since the lowest states are too close to rank with confidence. The spins lie 7.5 Å or more apart and hardly couple, so they would be paramagnetic at all but the lowest temperatures.", "The gap depends on the order: in r²SCAN+U and on the same k-points, another state, with opposed spins and no net moment, has a gap that is 0.10 eV wider."]}, "run_times": {"this_property": ["Our DFT code, r²SCAN+U single point with Bader charges (12 atoms, 90 k-points, spin-polarised): 91 s on 16 vCPUs (Intel Xeon)."]}}